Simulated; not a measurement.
{"formula": "C13H10Cl5NO", "space_group": "P-1", "property": "relaxed structure and formation energy", "method": {"name": "r²SCAN+rVV10", "program": "dft", "known_error": "On molecular and organic crystals with hydrogen in our tests, none with a Hubbard U, it put 14 formation energies 0.1 eV per atom below their measured enthalpies, and made volumes 5% too small, on average. Its competing phases and elements may have used any of our builds. Put on one zero, their energies agreed within 0.13 meV per atom in nine of ten, but about one magnetic run in fifty ended in another state."}, "notes": ["The hull is built from a list of measured and predicted phases of these elements, in the same method. Most of those were relaxed by a learned potential and then loosely by DFT, which in a few left the potential's cell as it was.", "The formation energy leaves out zero-point energy, which matters with so much hydrogen.", "The cohesive energy is relative to free atoms, and not to free molecules.", "An organic compound can lie far above the hull and still keep, since its bonds change only over high barriers.", "The groups are judged by their atoms' distances, and leave out bonds to metals.", "A label such as C1 counts that element's sites, in the structure's order.", "The formation energy is relative to graphite, H₂ molecules, O₂ molecules, N₂ molecules and Cl₂ molecules.", "Our list of phases has no other structure of this formula, so none was compared.", "In a crystal of molecules, the gap in r²SCAN+rVV10 was typically 35 to 45% narrower than by G₀W₀ in our tests."], "values": {"formation_energy_eV_per_atom": -0.162, "energy_above_hull_meV_per_atom": 269, "cohesive_energy_eV_per_atom": 4.75, "band_gap_eV": 3.45, "gap_is_direct": true, "least_direct_gap_eV": 3.45, "density_g_per_cm3": 1.74, "volume_Å3_per_atom": 11.86, "magnetic_order": "none", "covalent_groups_of_non_metals_per_formula_unit": {"C7H9N": 1, "C6HCl5O": 1}, "dimensions_of_bonding": 0, "is_polar": false, "nearest_neighbours_Å": {"H–O": 1.03, "C–H": 1.08, "C–O": 1.33, "C–N": 1.34, "C–C": 1.38, "C–Cl": 1.71}, "neighbours": {"C1 and C4": "3 C at 1.39 to 1.49 Å", "C2 and C9": "1 H at 1.08 Å, 1 N at 1.34 Å and 1 C at 1.38 to 1.39 Å (N–C–C 123 to 124°)", "C3 and C13": "3 H at 1.09 Å and 1 C at 1.49 Å", "C5": "1 H at 1.08 Å and 2 C at 1.38 and 1.39 Å (C–C–C 120°)", "C6, C7, C8, C11 and C12": "2 C at 1.39 to 1.41 Å (120 to 122° apart) and 1 Cl at 1.71 to 1.72 Å", "C10": "1 O at 1.33 Å and 2 C at 1.41 Å", "H1, H2, H3, H4, H5, H7, H8, H9 and H10": "1 C at 1.08 to 1.09 Å", "H6": "1 O at 1.03 Å, facing 1 N at 1.64 Å (O–H···N 165°)", "O": "1 H at 1.03 Å and 1 C at 1.33 Å", "N": "2 C at 1.34 Å (117° apart)", "Cl1, Cl2, Cl3, Cl4 and Cl5": "1 C at 1.71 to 1.72 Å"}, "lowest_mixture_of_other_formulas": [{"formula": "C", "share_of_atoms": 0.433}, {"formula": "NH4(HCl)3Cl", "space_group": "R3c", "share_of_atoms": 0.4, "formation_energy_eV_per_atom": -0.674, "structure_is_by_analogy": true}, {"formula": "(H3O)Cl", "space_group": "R3m", "share_of_atoms": 0.167, "formation_energy_eV_per_atom": -0.969, "structure_is_from": "the Materials Project"}], "energy_above_that_mixture_meV_per_atom": 269}, "structure": {"cell": {"a": 7.001, "b": 8.354, "c": 12.767, "alpha": 94.16, "beta": 102.3, "gamma": 100.81}, "sites": [["C", "2i", 0.0078, 0.3075, 0.4394], ["C", "2i", 0.0356, 0.1805, 0.6028], ["C", "2i", 0.0952, 0.409, 0.3631], ["C", "2i", 0.1276, 0.276, 0.5356], ["C", "2i", 0.1956, 0.7619, 0.5828], ["C", "2i", 0.1961, 0.8524, 0.0125], ["C", "2i", 0.2332, 0.9848, 0.954], ["C", "2i", 0.229, 0.8781, 0.1248], ["C", "2i", 0.2722, 0.858, 0.5114], ["C", "2i", 0.296, 0.0363, 0.1814], ["C", "2i", 0.3058, 0.1429, 0.0085], ["C", "2i", 0.338, 0.1674, 0.1207], ["C", "2i", 0.348, 0.343, 0.5659], ["H", "2i", -0.0214, 0.4327, 0.2982], ["H", "2i", 0.1239, 0.158, 0.679], ["H", "2i", 0.1875, 0.526, 0.4047], ["H", "2i", 0.1921, 0.3448, 0.3268], ["H", "2i", 0.2957, 0.7419, 0.6557], ["H", "2i", 0.2558, 0.9822, 0.3282], ["H", "2i", 0.3814, 0.4771, 0.581], ["H", "2i", 0.4194, 0.2953, 0.6382], ["H", "2i", 0.4303, 0.9121, 0.5296], ["H", "2i", 0.4172, 0.3113, 0.5002], ["O", "2i", 0.3275, 0.0683, 0.2877], ["N", "2i", 0.1598, 0.8865, 0.419], ["Cl", "2i", 0.11, 0.6584, 0.9465], ["Cl", "2i", 0.1931, 0.9516, 0.8161], ["Cl", "2i", 0.1936, 0.7134, 0.1967], ["Cl", "2i", 0.3537, 0.3061, 0.9375], ["Cl", "2i", 0.4337, 0.3611, 0.1883]], "relaxed_in": "r²SCAN+rVV10", "before_relaxation": {"source": "a measured one from the Crystallography Open Database", "space_group": "P-1", "cell": {"a": 7.077, "b": 8.361, "c": 12.954, "alpha": 93.1, "beta": 102.69, "gamma": 100.19}, "sites": [["C", "2i", 0.0133, 0.303, 0.4417], ["C", "2i", 0.024, 0.1845, 0.6051], ["C", "2i", 0.106, 0.3994, 0.3666], ["C", "2i", 0.121, 0.2737, 0.5403], ["C", "2i", 0.19, 0.7658, 0.5836], ["C", "2i", 0.1989, 0.8539, 0.014], ["C", "2i", 0.2342, 0.9872, 0.9567], ["C", "2i", 0.2345, 0.8763, 0.124], ["C", "2i", 0.268, 0.8555, 0.5114], ["C", "2i", 0.3019, 0.0299, 0.1791], ["C", "2i", 0.3054, 0.1412, 0.0101], ["C", "2i", 0.3395, 0.1623, 0.1194], ["C", "2i", 0.3401, 0.3405, 0.5761], ["H", "2i", 0.0033, 0.4164, 0.3062], ["H", "2i", 0.1005, 0.1676, 0.6723], ["H", "2i", 0.1789, 0.5054, 0.4031], ["H", "2i", 0.1971, 0.3401, 0.341], ["H", "2i", 0.2721, 0.7505, 0.6495], ["H", "2i", 0.281, 0.996, 0.31], ["H", "2i", 0.3637, 0.4601, 0.5834], ["H", "2i", 0.3919, 0.3017, 0.6448], ["H", "2i", 0.4047, 0.9029, 0.5306], ["H", "2i", 0.4069, 0.303, 0.5233], ["O", "2i", 0.3384, 0.0591, 0.2849], ["N", "2i", 0.1654, 0.8801, 0.417], ["Cl", "2i", 0.1115, 0.662, 0.9488], ["Cl", "2i", 0.1912, 0.9584, 0.8204], ["Cl", "2i", 0.1992, 0.7096, 0.1952], ["Cl", "2i", 0.3511, 0.3067, 0.9398], ["Cl", "2i", 0.4323, 0.3534, 0.1866]]}}, "measured": ["Measured at 100 K: a = 7.077 Å, b = 8.361 Å, c = 12.954 Å, α = 93.10°, β = 102.69° and γ = 100.19° (Schmidtmann and Wilson, CrystEngComm, 2008; COD 7201528). The relaxed volume is 2.9% smaller. In the measured cell, the relaxed fractional coordinates put every atom but H within 0.16 Å of its measured place, and every H within 0.34 Å. A measured place of H is often rough, above all where it was found with X-rays, which hardly see H and put it too near the atom that it is bonded to."], "notes_on_the_results": {"notes": ["DFT reaches this structure both by itself and after a learned potential has taken the relaxation's first steps. No distortion of lower symmetry was looked for, except any that an order of spins or orbitals brings, so the crystal may be unstable against one.", "The strongest bonds, judged by their lengths, form separate C₇H₉N and C₆HOCl₅ groups, and the shortest contact between those is H–N at 1.64 Å. Between atoms other than H it is O–N at 2.65 Å.", "No moments survive from a start with parallel spins.", "The band gap is direct, at the zone-boundary point k = (0, 0, 0.5). The conduction bands are as low at Γ, to within 0.01 eV. Here k is in the reciprocal axes of the conventional cell."]}, "run_times": {"relaxation_and_ground_state": ["The learned potential PET-MAD, first guess at the structure, which DFT may not use (60 atoms): 38 s on 4 vCPUs (AMD EPYC).", "r²SCAN+rVV10 single point, 2 runs (60 atoms, 18 k-points, spin-polarised): 30 to 38 s each on 16 vCPUs (Intel Xeon).", "r²SCAN+rVV10 relaxation, 4 runs (60 atoms): from 20 s (18 k-points, 2 steps) to 42 s (72 k-points, 2 steps) on 16 vCPUs, summing to 1.9 min.", "r²SCAN+rVV10 single point with band energies, 2 runs (60 atoms, 18 k-points): 17 s (bands at 44 k-points) and 26 s (bands at 95 k-points) on 16 vCPUs (AMD EPYC).", "Together these used 62 vCPU-minutes."]}}